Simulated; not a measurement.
{"formula": "Fr3MoF6", "space_group": "Fm-3m", "property": "magnetic ground state among collinear orders", "method": {"name": "r²SCAN+U (U = 2.7 eV on Mo)", "program": "dft", "known_error": "On oxides and halides with a U in our tests, it told rightly whether a magnet has a net moment or is an antiferromagnet in 158 of 184, missed measured ordered moments by 0.3 μB on average, and gave an order to 10 of 11 that really have none."}, "notes": ["The moments are spins alone, and a site's is that within a sphere whose radius is about 0.4 of its atom's shortest bond. That holds only a third to three quarters of a 4d or 5d ion's spin.", "The values with spin–orbit coupling rest on a further run, with no atom moved and the spins started along c. All the others leave it out.", "Nearly all the compounds of Fr from which the hull is built are copies of like elements' compounds, so a missing competing phase is likelier than usual.", "The gap in r²SCAN+U may be too narrow, but a U on Mo or W can also open a gap in a crystal that is really a metal."], "caution": "Some of these results are doubtful; see the notes after them.", "structure": {"cell": {"a": 9.842}, "sites": [["Fr", "4a", 0, 0, 0], ["Fr", "8c", 0.25, 0.25, 0.25], ["Mo", "4b", 0.5, 0.5, 0.5], ["F", "24e", 0.2902, 0, 0]], "relaxed_in": "r²SCAN+U (U = 2.7 eV on Mo)", "starting_structure": "a guess, made by putting other elements into another crystal's structure, with its cell estimated from like compounds, by learned potentials and a fit to DFT's volumes"}, "values": {"magnetic_order": "ferromagnetic", "kind_of_order_is_decided_in_this_method": false, "net_moment_μB_per_formula_unit": 3.0, "magnetisation_T": 0.15, "site_moments_μB": {"Mo": 1.75, "F": 0.03}, "with_spin_orbit": {"sizes_of_spin_moments_μB": {"Mo": 1.75}, "net_spin_moment_μB_per_formula_unit": 3.0}, "without_it_on_the_same_k_points": {"sizes_of_spin_moments_μB": {"Mo": 1.75}, "net_spin_moment_μB_per_formula_unit": 3.0}, "list_of_orders": [{"order": "spins opposed in 2/3 of the Mo–Mo pairs at 6.96 Å", "energy_meV_per_magnetic_atom": -0.3}, {"order": "spins opposed in half of the Mo–Mo pairs at 6.96 Å", "energy_meV_per_magnetic_atom": -0.1}, {"order": "parallel spins", "energy_meV_per_magnetic_atom": 0}, {"order": "no moments", "energy_meV_per_magnetic_atom": 3891}]}, "ground_state": {"method": "r²SCAN+U", "program": "dft", "energy_above_hull_meV_per_atom": 0}, "notes_on_the_results": {"notes": ["By their coarse meshes of k-points, the list's energies can be several meV off.", "The lowest orders that were compared lie within 1 meV per magnetic atom of each other, so in this method the crystal would order only below about 10 K, if at all, unless other pairs of spins couple more strongly.", "The magnetic order is undecided, since the lowest states are too close to rank with confidence. One of them has opposed spins and no net moment, and the values are for another.", "No state is clearly lower than this one, of those found from four collinear starts. The list's distances and energies, per Mo, are from rougher runs with fewer k-points, on the structure relaxed from parallel spins. With the full k-points, and relaxed only where that promised a gain, the best other state lies 0.1 meV per Mo lower. That is so slight that parallel spins are shown by convention. The gap depends on the order: in r²SCAN+U and on the same k-points, another state, with opposed spins and no net moment, has a gap that is 0.05 eV wider. In the list, the state at +3891 is a metal."]}}